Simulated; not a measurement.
{"formula": "Y4P2Te", "space_group": "R-3m", "property": "altermagnetism and spin splitting", "method": {"name": "r²SCAN+rVV10", "program": "dft", "known_error": "Its classing of a given order agreed with a second analysis for all 137 antiferromagnets in our tests, so it is as sure as the calculated order and structure."}, "notes": ["The values leave out spin–orbit coupling.", "The remaining notes are on the crystal's structure and ground state.", "r²SCAN+rVV10 can give a metal moments that are too large, or that the real one lacks, and can choose the wrong order."], "values": {"is_altermagnet": false, "largest_spin_moment_within_a_sphere_μB": 0.1}, "structure": {"cell": {"a": 4.019, "c": 39.975}, "sites": [["Y", "6c", 0, 0, 0.1284], ["Y", "6c", 0, 0, 0.2818], ["P", "6c", 0, 0, 0.4226], ["Te", "3a", 0, 0, 0]], "relaxed_in": "r²SCAN+rVV10", "starting_structure": "a calculated one from the Alexandria database"}, "ground_state": {"method": "r²SCAN+rVV10", "program": "dft", "energy_above_hull_meV_per_atom": 62, "magnetic_order": "antiferromagnetic"}, "notes_on_the_results": {"notes": ["In the calculated order, spins are opposed in all of the Y1–Y1 pairs at 3.84 Å and in none at 4.02 Å. An element's sites are numbered as they come in the structure. The real crystal's pattern can be another.", "It isn't an altermagnet, since a translation takes one spin's atoms to the other's, which makes the two spins' bands the same at every k-point. None of the orders that were searched is one."]}}